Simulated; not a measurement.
{"formula": "Mg2ScNbO6", "space_group": "R3", "property": "elastic stiffness", "method": {"name": "r²SCAN, from the stresses under strains of about 1% with the atoms relaxed, at 0 K", "program": "dft", "known_error": "In our tests of r²SCAN on semiconductors and insulators without moments, the bulk modulus was typically 6% from the measured one (167 crystals), and the shear modulus 4%, mostly too high (57)."}, "notes": ["The constants are the independent ones, in Voigt's notation, with x along a and y in the plane of a and b.", "The first three moduli are a polycrystal's, as Hill's means of Reuss's and Voigt's bounds, and they give the sound speeds and the Debye temperature. The hydrostatic bulk modulus is a single crystal's, in the limit of zero pressure. The minimum conductivity is Cahill's estimate of what vibrations alone would carry in the same solid fully disordered, at high temperature, and isn't the crystal's.", "An elastically stable crystal can still have unstable vibrations.", "The remaining notes are on the crystal's structure and ground state.", "In a wide-gap oxide of Ti, V, Nb, Ta, Mo or W, the gap in r²SCAN is typically 0 to 15% below the measured edge of absorption, by our tests."], "structure": {"cell": {"a": 5.201, "c": 14.048}, "sites": [["Mg", "3a", 0, 0, 0], ["Mg", "3a", 0, 0, 0.4969], ["Sc", "3a", 0, 0, 0.7118], ["Nb", "3a", 0, 0, 0.2074], ["O", "9b", 0.0324, 0.3447, 0.2696], ["O", "9b", 0.0401, 0.6702, 0.7735]], "relaxed_in": "r²SCAN", "starting_structure": "a calculated one from the Alexandria database"}, "values": {"bulk_modulus_GPa": 168, "shear_modulus_GPa": 89.3, "young_modulus_GPa": 228, "poisson_ratio": 0.27, "elastically_stable": true, "elastic_constants_GPa": {"C11": 305, "C12": 126, "C13": 97.7, "C33": 270, "C44": 87.5, "C14": 9.5, "C15": -7.6}, "density_g_per_cm3": 4.28, "hydrostatic_bulk_modulus_GPa": 168, "bulk_modulus_bounds_GPa": [168, 169], "shear_modulus_bounds_GPa": [88.4, 90.1], "universal_anisotropy_index": 0.11, "bulk_over_shear_modulus": 1.89, "young_moduli_along_x_y_z_GPa": [236, 236, 225], "linear_compressibilities_along_x_y_z_per_TPa": [1.77, 1.77, 2.43], "longitudinal_sound_speed_km_per_s": 8.2, "transverse_sound_speed_km_per_s": 4.57, "mean_sound_speed_km_per_s": 5.09, "debye_temperature_K": 682, "minimum_lattice_thermal_conductivity_W_per_m_K": 2.0}, "ground_state": {"method": "r²SCAN", "program": "dft", "energy_above_hull_meV_per_atom": 21, "magnetic_order": "none"}, "run_times": {"this_property": ["r²SCAN relaxation in a fixed cell for the elastic constants, 4 runs (10 atoms, 196 k-points, 5 steps): 11 to 27 s each on 16 vCPUs (AMD EPYC), summing to 72 s."]}}